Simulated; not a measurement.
{"formula": "Sb3AsSe6", "space_group": "P2_1/m", "property": "Mössbauer parameters", "of": {"nucleus": "121Sb"}, "method": {"name": "r²SCAN+rVV10", "program": "dft", "known_error": "In our tests its isomer shifts missed 16 measured ones by 0.5 mm/s on average, and its quadrupole couplings missed 83 measured ones of various elements, three of them Sb's, by 10% in the median."}, "notes": ["The parameters are for atoms at rest. Velocities are for the γ ray of 37.13 keV. The coupling is eQVzz, for the ground level's tabulated quadrupole moment Q of −543 mb (Stone, IAEA, INDC(NDS)-0833, 2021). A site's number counts its element's sites in the structure's order.", "The isomer shift is against InSb, from the density at the nucleus by a straight line that is fitted to the measured shifts of 16 sites. In our tests that line put InSb itself at +0.47 mm/s, and not at zero. How well it ranks similar crystals hasn't been tested.", "Spin–orbit coupling is left out, which can move the gradients at and beside Sb. In our tests it moved some heavy elements' by next to nothing, and Bi's in Bi₂Se₃ by over half.", "Where the asymmetry is near 1, the signs and Vzz's axis say little.", "The remaining notes are on the crystal's structure and ground state.", "The ground state's band edges weren't searched for again with spin–orbit coupling, so its gap with that may be too wide. The ground state's two gaps alone don't show whether spin–orbit coupling has inverted the bands."], "caution": "The crystal's structure or ground state is in some doubt; see the notes after the results.", "structure": {"cell": {"a": 11.885, "b": 3.915, "c": 12.497, "beta": 106.19}, "sites": [["Sb", "2e", 0.0604, 0.25, 0.3418], ["Sb", "2e", 0.4304, 0.25, 0.8607], ["Sb", "2e", 0.645, 0.25, 0.5652], ["As", "2e", 0.8254, 0.25, 0.0534], ["Se", "2e", 0.0347, 0.25, 0.8815], ["Se", "2e", 0.2438, 0.25, 0.2669], ["Se", "2e", 0.3849, 0.25, 0.0552], ["Se", "2e", 0.4249, 0.25, 0.604], ["Se", "2e", 0.7478, 0.25, 0.2128], ["Se", "2e", 0.8666, 0.25, 0.5075]], "relaxed_in": "r²SCAN+rVV10", "starting_structure": "a calculated one from the Alexandria database"}, "values": {"sites": {"Sb1": {"isomer_shift_mm_per_s": -5.31, "quadrupole_coupling_mm_per_s": 8.38, "Vzz_1e21_V_per_m2": -19.1, "asymmetry": 0.01, "Vzz_axis": "at 41° to its shortest bond (to Se)"}, "Sb2": {"isomer_shift_mm_per_s": -6.76, "quadrupole_coupling_mm_per_s": 4.83, "Vzz_1e21_V_per_m2": -11.0, "asymmetry": 0.3, "Vzz_axis": "towards a neighbouring Se"}, "Sb3": {"isomer_shift_mm_per_s": -7.87, "quadrupole_coupling_mm_per_s": -1.08, "Vzz_1e21_V_per_m2": 2.45, "asymmetry": 0.89, "Vzz_axis": "at 51° to its shortest bond (to Se)"}}, "mean_isomer_shift_mm_per_s": -6.65}, "ground_state": {"method": "r²SCAN+rVV10", "program": "dft", "energy_above_hull_meV_per_atom": 44, "magnetic_order": "none"}, "notes_on_the_results": {"notes": ["By Löwdin's projections, Sb1's valence shell holds 1.87 s and 2.56 p electrons, of which the p orbital along the axis of Vzz holds 0.97 electrons, and the two across it 0.79 each on average; Sb2's valence shell holds 1.91 s and 2.47 p electrons, of which the p orbital along the axis of Vzz holds 0.86 electrons, and the two across it 0.81 each on average; Sb3's valence shell holds 1.95 s and 2.42 p electrons, of which the p orbital along the axis of Vzz holds 0.79 electrons, and the two across it 0.82 each on average. These counts move charge from anions to cations, so they compare only between sites with like neighbours, and to about 0.03 electron. In our tests an imbalance of under 0.2 electron followed the gradient poorly. In a few test crystals an s electron was worth about −19 mm/s of shift, and a p electron +1.", "The remaining notes are on the crystal's structure and ground state.", "In r²SCAN+rVV10, a gap as narrow as this crystal's is often half the real one, or less."]}, "run_times": {"this_property": ["r²SCAN+rVV10 single point with electric field gradients (20 atoms, 72 k-points): 16 s on 16 vCPUs (AMD EPYC).", "r²SCAN+rVV10 single point (20 atoms, 72 k-points): 34 s on 16 vCPUs (AMD EPYC).", "Together these used 13 vCPU-minutes."]}}